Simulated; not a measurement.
{"formula": "Zr5Pb3S", "space_group": "P6_3/mcm", "property": "dilute substitutional solute", "of": {"solute": "In"}, "method": {"name": "r²SCAN supercell, relaxed in a fixed cell and corrected for its strain", "program": "dft", "known_error": "In pure non-magnetic metals, plain r²SCAN missed 22 measured heats of solution by 0.13 eV on average and up to 0.5, 32 changes of volume by 0.6 Å³ and up to 3.8, with transition metals' the worst, and 18 bindings with a vacancy by 0.07 eV and up to 0.2, and all three heats at saturation were 0.3 to 0.7 eV too high; no compound was checked."}, "notes": ["One atom of In took the place of one of Pb or S or Zr in a supercell of 54 atoms that repeats every 10.6 Å, and the atoms were relaxed in the fixed cell. Each of four unlike sites was calculated.", "An element's sites are numbered in the order in which the structure lists them.", "The values leave out spin–orbit coupling."], "values": {"replaces": "Pb", "heat_of_solution_from_its_element_eV": -1.2, "chemical_potential_of_the_replaced_atom_for_that_heat_from_its_element_eV": -1.05, "heat_of_solution_at_saturation_eV": -0.16, "change_of_volume_Å3_per_solute_atom": -1.5}, "structure": {"cell": {"a": 8.649, "c": 6.06}, "sites": [["Zr", "4d", "1/3", "2/3", 0], ["Zr", "6g", 0.2492, 0, 0.25], ["Pb", "6g", 0.6011, 0, 0.25], ["S", "2b", 0, 0, 0]], "relaxed_in": "r²SCAN", "starting_structure": "a calculated one from the Open Quantum Materials Database"}, "ground_state": {"method": "r²SCAN", "program": "dft", "energy_above_hull_meV_per_atom": 0, "magnetic_order": "none"}, "notes_on_the_results": {"notes": ["Its heat of solution on Pb is −1.20 eV, counted from tetragonal In (space group I4/mmm), so dissolving it gives off heat. That is for the growth of the host that favours the solute most, with a chemical potential, counted from the element at 0 K, of −1.05 eV for Pb, in equilibrium with elemental Zr and solid Zr₉S₂ from the Materials Project. The heat would be 0.00 eV on S, 1.38 eV on Zr1 and 1.84 eV on Zr2, in the growth that favours each. So those differences needn't be site preferences. The In prefers the site of Pb to that of S by 1.34 eV where the host is grown poorest in Pb, and the site of Pb to that of S by 1.15 eV where it is poorest in S or Zr. At saturation the heat on Pb is −0.16 eV, with chemical potentials, counted from the elements at 0 K, of −0.71 eV for In and −0.71 eV for Pb, in equilibrium with solid Zr₅In₃S (structure by analogy). That heat depends on how stable solid Zr₅In₃S really is, for which only a predicted structure was used. With little or no cost even then, it may dissolve far beyond the dilute limit, or form a compound that isn't listed.", "With the In on Pb, relaxing moves the nearest atoms: 9 Zr by 0.02 Å inwards on average; 2 Pb by 0.03 Å inwards. The In stays on the site, and as nearest neighbours has 9 Zr at 2.99 to 3.28 Å and 2 Pb at 3.46 Å. By the cell's stress and the host's bulk modulus, each atom of In would shrink the crystal by 1.5 Å³, or 7% of a mean atom's volume. This state has no moments, and no run started with one on the solute.", "On S the In would change the volume by +10.9 Å³, and has 6 Zr at 2.82 Å and 2 S at 2.94 Å. On Zr1 it would change the volume by +5.7 Å³, and has 2 Zr at 2.97 Å and 6 Pb at 3.10 Å. On Zr2 it would change the volume by +7.4 Å³, and has 5 Pb at 2.85 to 3.25 Å, 2 S at 3.07 Å and 4 Zr at 3.40 Å.", "No site between the atoms was calculated. Each cell was relaxed again after the In had been pushed 0.3 Å off its place, so that no symmetry could hold it. That gained no more than 0.02 eV. A lower form may still have been missed. Zero-point motion and the entropy of vibrations are left out."]}, "run_times": {"this_property": ["Choice of a supercell: 2 s on 16 vCPUs (Intel Xeon).", "r²SCAN single point, 11 runs: from 14 s (18 atoms, 384 k-points) to 2.2 min (54 atoms, 128 k-points) on 16 vCPUs, summing to 10 min.", "r²SCAN relaxation in a fixed cell, 12 runs (54 atoms, 3×3×3 k-mesh): from 22 s (6 steps) to 2.2 min (5 steps) on 16 vCPUs, summing to 13 min.", "Together these used 6.2 vCPU-hours.", "Its runs, timed or not, include those on the perfect crystal, but not any shared ones behind its elements' energies and its competing phases."]}}